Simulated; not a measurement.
{"material": "β-Al₀.₅In₀.₂₅Ga₁.₂₅O₃/β-AlGaO₃ on β-Ga₂O₃(−201)", "family": "junctions of β-Ga₂O₃'s alloys", "design": {"substrate": "beta-Ga2O3", "face": "-201", "first": "beta-Al0.5In0.25Ga1.25O3", "second": "beta-AlGaO3"}, "junction": "β-Al₀.₅In₀.₂₅Ga₁.₂₅O₃/β-AlGaO₃ on β-Ga₂O₃(−201)", "structure": "β-gallia", "substrate": "β-Ga₂O₃", "face": "(−201)", "method": {"program": "dft", "version": "0.2.0 for most permittivities and relaxations of superlattices", "settings": "PAW at 520 eV. Each layer is relaxed in r²SCAN as a strained bulk crystal. Its band edges are those of a dielectric-dependent hybrid, which is PBE0 with its share of exact exchange set once to the inverse of the layer's electronic permittivity in r²SCAN. r²SCAN adds the shifts from a finer k-mesh and from spin–orbit coupling. The potentials at the atoms of an r²SCAN superlattice line up the two layers, whose middles are held while the interfaces relax, and the barriers are the mean of its two interfaces'."}, "check_against_measurements": {"summary": "The barrier for electrons was compared with 10 measured junctions of β-(Al,Ga)₂O₃ on β-Ga₂O₃ (Bhuiyan et al., 2020, 2021 and 2023; Wakabayashi et al., 2018), each a valence offset from photoemission plus measured gaps, with up to 52% Al, which was rounded to eighths. Its mean error was 0.07 eV in a value and 0.12 eV in a change between two junctions, but nine of the ten come from one laboratory and are uncertain by 0.15 to 0.2 eV, and four are on (100), which isn't offered here since its calculated value depends by up to 0.2 eV on where the alloy's cell is cut. The barrier for holes, on which the type of alignment rests, failed its check, and the face's effect, alloys with In or more Al, other substrates and the gaps are unchecked.", "properties": {"barrier for electrons": {"bar": "met", "least_change_taken_as_resolved": "0.2 eV"}}, "failed": {"barrier for holes": "an error in a change of 0.133 eV, against a bar of 0.06 and 0.125 for predicting no change"}}, "warnings": "An alloy is one small ordered cell, the interfaces are undoped, and the atoms don't vibrate. Whether a layer could be grown, or would relax its strain, separate or take another structure, is untested.", "definitions": "The barrier for electrons is the second layer's conduction edge less the first's, and that for holes is the first's valence edge less the second's. Of the four methods, the last is the result, and the only one that the check against measurements speaks of. The substrate only sets the lattice in the plane. Strain is positive under tension, against a lattice that in an alloy is interpolated linearly between calculated ones.", "barriers_from_the_first_layer_into_the_second_eV": {"r²SCAN": {"electrons": 0.455, "holes": 0.198}, "HSE06": {"electrons": 0.447, "holes": 0.222}, "dielectric-dependent hybrid": {"electrons": 0.522, "holes": 0.349}, "that hybrid with spin–orbit coupling": {"electrons": 0.522, "holes": 0.349}}, "calculated_alignment": "straddling (type I)", "layers": [{"material": "β-Al₀.₅In₀.₂₅Ga₁.₂₅O₃", "is_an_ordered_model_of_an_alloy": true, "strains_along_the_cell_vectors_in_the_plane_percent": [-0.81, -0.49], "principal_strains_in_the_plane_percent": [-0.81, -0.49], "strain_along_the_growth_percent": 0.56, "mean_bonds_A": {"In–O": 2.13, "Al–O": 1.953, "Ga–O": 1.993, "Ga–O in tetrahedra": 1.844}, "electronic_permittivity_r2scan": 3.59, "share_of_exact_exchange": 0.278, "orbitals_of_the_edges_r2scan": {"valence": {"O 2p": 0.983, "Ga 3d": 0.01}, "conduction": {"O 2s": 0.295, "O 2p": 0.065, "In 5s": 0.135, "Al 3s": 0.076, "Ga 4s": 0.415, "Ga 4p": 0.009}}, "gap_eV": {"r²SCAN": 3.067, "HSE06": 4.171, "dielectric-dependent hybrid": 5.182, "that hybrid with spin–orbit coupling": 5.183}, "structure_before_relaxing_A": {"symbols": ["O", "O", "O", "O", "O", "O", "O", "O", "O", "O", "O", "O", "In", "Al", "Ga", "Al", "Ga", "Ga", "Ga", "Ga"], "cell": [[14.736743, 0.0, 0.0], [0.0, 3.039, 0.0], [3.447411, 0.0, 4.710045]], "positions": [[3.297545, 0.0, 1.02208], [10.665917, 1.5195, 1.02208], [13.063611, 0.0, 1.03621], [5.695239, 1.5195, 1.03621], [8.222989, 0.0, 1.248162], [15.59136, 1.5195, 1.248162], [9.961166, 0.0, 3.461883], [2.592794, 1.5195, 3.461883], [5.120543, 0.0, 3.673835], [12.488915, 1.5195, 3.673835], [14.88661, 0.0, 3.687966], [7.518238, 1.5195, 3.687966], [5.031177, 0.0, 0.02826], [12.399549, 1.5195, 0.02826], [13.152977, 0.0, 4.681785], [5.784605, 1.5195, 4.681785], [14.73769, 0.0, 1.813368], [7.369318, 1.5195, 1.813368], [3.446465, 0.0, 2.896678], [10.814836, 1.5195, 2.896678]]}, "structure_after_relaxing_A": {"symbols": ["O", "O", "O", "O", "O", "O", "O", "O", "O", "O", "O", "O", "In", "Al", "Ga", "Al", "Ga", "Ga", "Ga", "Ga"], "cell": [[14.736743, 0.0, 0.0], [0.0, 3.039, 0.0], [3.454112, 0.0, 4.717903]], "positions": [[3.11031, 0.0, 1.056234], [10.776393, 1.5195, 0.9615], [13.049876, -0.0, 0.972454], [5.741629, 1.5195, 1.210007], [8.310127, 0.0, 1.256267], [15.54212, 1.5195, 1.235841], [10.129218, -0.0, 3.386073], [2.533009, 1.5195, 3.507521], [5.002428, 0.0, 3.795764], [12.593011, 1.5195, 3.669541], [14.956164, -0.0, 3.687212], [7.335273, 1.5195, 3.676792], [5.019824, -0.0, 0.00072], [12.425003, 1.5195, -0.020959], [13.24002, -0.0, 4.690929], [5.64737, 1.5195, 4.727805], [14.694509, -0.0, 1.818486], [7.435745, 1.5195, 1.824459], [3.382413, 0.0, 2.915677], [10.984115, 1.5195, 2.80671]]}}, {"material": "β-AlGaO₃", "is_an_ordered_model_of_an_alloy": true, "strains_along_the_cell_vectors_in_the_plane_percent": [1.9, 2.19], "principal_strains_in_the_plane_percent": [1.9, 2.19], "strain_along_the_growth_percent": -1.43, "mean_bonds_A": {"Al–O": 1.955, "Ga–O in tetrahedra": 1.854}, "electronic_permittivity_r2scan": 3.38, "share_of_exact_exchange": 0.296, "orbitals_of_the_edges_r2scan": {"valence": {"O 2p": 0.984, "Ga 3d": 0.009}, "conduction": {"O 2s": 0.307, "O 2p": 0.055, "Al 3s": 0.213, "Ga 4s": 0.422}}, "gap_eV": {"r²SCAN": 3.721, "HSE06": 4.841, "dielectric-dependent hybrid": 6.053, "that hybrid with spin–orbit coupling": 6.054}, "structure_before_relaxing_A": {"symbols": ["O", "O", "O", "O", "O", "O", "O", "O", "O", "O", "O", "O", "Al", "Al", "Al", "Al", "Ga", "Ga", "Ga", "Ga"], "cell": [[14.736743, 0.0, 0.0], [0.0, 3.039, 0.0], [3.330335, 0.0, 4.558076]], "positions": [[3.272139, 0.0, 0.989102], [10.640511, 1.5195, 0.989102], [13.037854, 0.0, 1.002777], [5.669483, 1.5195, 1.002777], [8.191964, 0.0, 1.20789], [15.560335, 1.5195, 1.20789], [9.875115, 0.0, 3.350186], [2.506743, 1.5195, 3.350186], [5.029224, 0.0, 3.555299], [12.397596, 1.5195, 3.555299], [14.794939, 0.0, 3.568973], [7.426567, 1.5195, 3.568973], [5.030475, 0.0, 0.027348], [12.398847, 1.5195, 0.027348], [13.036604, 0.0, 4.530727], [5.668232, 1.5195, 4.530727], [14.692616, 0.0, 1.754859], [7.324244, 1.5195, 1.754859], [3.374463, 0.0, 2.803217], [10.742835, 1.5195, 2.803217]]}, "structure_after_relaxing_A": {"symbols": ["O", "O", "O", "O", "O", "O", "O", "O", "O", "O", "O", "O", "Al", "Al", "Al", "Al", "Ga", "Ga", "Ga", "Ga"], "cell": [[14.736743, 0.0, 0.0], [0.0, 3.039, 0.0], [3.449676, 0.0, 4.547527]], "positions": [[3.325463, -0.0, 0.968839], [10.693835, 1.5195, 0.968839], [13.058429, -0.0, 0.946653], [5.690057, 1.5195, 0.946653], [8.270512, -0.0, 1.162664], [15.638884, 1.5195, 1.162664], [9.915907, -0.0, 3.384862], [2.547535, 1.5195, 3.384862], [5.12799, -0.0, 3.600874], [12.496362, 1.5195, 3.600874], [14.860956, -0.0, 3.578687], [7.492584, 1.5195, 3.578687], [5.008453, -0.0, 0.016292], [12.376825, 1.5195, 0.016292], [13.177966, -0.0, 4.531235], [5.809594, 1.5195, 4.531235], [14.737211, -0.0, 1.708095], [7.368839, 1.5195, 1.708095], [3.449208, -0.0, 2.839431], [10.81758, 1.5195, 2.839431]]}}], "superlattice": {"thicknesses_A": {"β-Al₀.₅In₀.₂₅Ga₁.₂₅O₃": 14.2, "β-AlGaO₃": 13.6}, "atoms_held": [1, 4, 7, 10, 13, 16, 19, 22, 25, 28, 31, 34, 37, 40, 43, 46, 49, 52, 55, 58, 61, 64, 67, 70, 73, 76, 79, 82, 85, 88, 91, 94, 97, 100, 103, 106, 109, 112, 115, 118], "structure_before_relaxing_A": {"symbols": ["O", "O", "O", "O", "O", "O", "O", "O", "O", "O", "O", "O", "O", "O", "O", "O", "O", "O", "O", "O", "O", "O", "O", "O", "O", "O", "O", "O", "O", "O", "O", "O", "O", "O", "O", "O", "In", "In", "In", "Al", "Al", "Al", "Ga", "Ga", "Ga", "Al", "Al", "Al", "Ga", "Ga", "Ga", "Ga", "Ga", "Ga", "Ga", "Ga", "Ga", "Ga", "Ga", "Ga", "O", "O", "O", "O", "O", "O", "O", "O", "O", "O", "O", "O", "O", "O", "O", "O", "O", "O", "O", "O", "O", "O", "O", "O", "O", "O", "O", "O", "O", "O", "O", "O", "O", "O", "O", "O", "Al", "Al", "Al", "Al", "Al", "Al", "Al", "Al", "Al", "Al", "Al", "Al", "Ga", "Ga", "Ga", "Ga", "Ga", "Ga", "Ga", "Ga", "Ga", "Ga", "Ga", "Ga"], "cell": [[14.736743, 0.0, 0.0], [0.0, 3.039, 0.0], [5.974621, 0.0, 27.79629]], "positions": [[3.11031, 0.0, 1.056234], [6.564422, 0.0, 5.774137], [10.018534, 0.0, 10.49204], [10.776393, 1.5195, 0.9615], [14.230505, 1.5195, 5.679403], [2.947874, 1.5195, 10.397306], [13.049876, 0.0, 0.972454], [1.767245, 0.0, 5.690357], [5.221357, 0.0, 10.40826], [5.741629, 1.5195, 1.210007], [9.195741, 1.5195, 5.92791], [12.649853, 1.5195, 10.645813], [8.310127, 0.0, 1.256267], [11.764239, 0.0, 5.97417], [15.218351, 0.0, 10.692073], [0.805377, 1.5195, 1.235841], [4.259489, 1.5195, 5.953744], [7.713601, 1.5195, 10.671647], [10.129218, 0.0, 3.386073], [13.58333, 0.0, 8.103976], [17.037442, 0.0, 12.821879], [2.533009, 1.5195, 3.507521], [5.987121, 1.5195, 8.225424], [9.441233, 1.5195, 12.943327], [5.002428, 0.0, 3.795764], [8.45654, 0.0, 8.513667], [11.910652, 0.0, 13.23157], [12.593011, 1.5195, 3.669541], [16.047123, 1.5195, 8.387444], [4.764492, 1.5195, 13.105347], [14.956164, 0.0, 3.687212], [3.673533, 0.0, 8.405115], [7.127645, 0.0, 13.123018], [7.335273, 1.5195, 3.676792], [10.789385, 1.5195, 8.394695], [14.243497, 1.5195, 13.112598], [5.019824, 0.0, 0.00072], [8.473936, 0.0, 4.718623], [11.928048, 0.0, 9.436526], [18.399624, 1.5195, 27.775331], [1.142372, 1.5195, 4.696944], [4.596484, 1.5195, 9.414847], [13.24002, 0.0, 4.690929], [16.694132, 0.0, 9.408832], [5.411501, 0.0, 14.126735], [5.64737, 1.5195, 4.727805], [9.101482, 1.5195, 9.445708], [12.555594, 1.5195, 14.163611], [14.694509, 0.0, 1.818486], [3.411878, 0.0, 6.536389], [6.86599, 0.0, 11.254292], [7.435745, 1.5195, 1.824459], [10.889857, 1.5195, 6.542362], [14.343969, 1.5195, 11.260265], [3.382413, 0.0, 2.915677], [6.836525, 0.0, 7.63358], [10.290637, 0.0, 12.351483], [10.984115, 1.5195, 2.80671], [14.438227, 1.5195, 7.524613], [3.155596, 1.5195, 12.242516], [13.687799, 0.0, 15.122548], [17.137475, 0.0, 19.670075], [5.850408, 0.0, 24.217602], [6.319428, 1.5195, 15.122548], [9.769104, 1.5195, 19.670075], [13.21878, 1.5195, 24.217602], [8.684022, 0.0, 15.100362], [12.133698, 0.0, 19.647889], [15.583374, 0.0, 24.195416], [16.052393, 1.5195, 15.100362], [4.765326, 1.5195, 19.647889], [8.215002, 1.5195, 24.195416], [3.896105, 0.0, 15.316373], [7.345781, 0.0, 19.8639], [10.795457, 0.0, 24.411427], [11.264477, 1.5195, 15.316373], [14.714153, 1.5195, 19.8639], [18.163829, 1.5195, 24.411427], [5.5415, 0.0, 17.538571], [8.991176, 0.0, 22.086098], [12.440852, 0.0, 26.633625], [12.909871, 1.5195, 17.538571], [16.359547, 1.5195, 22.086098], [19.809223, 1.5195, 26.633625], [15.490326, 0.0, 17.754583], [18.940002, 0.0, 22.30211], [7.652935, 0.0, 26.849637], [8.121955, 1.5195, 17.754583], [11.571631, 1.5195, 22.30211], [15.021307, 1.5195, 26.849637], [10.486549, 0.0, 17.732396], [13.936225, 0.0, 22.279923], [17.385901, 0.0, 26.82745], [17.85492, 1.5195, 17.732396], [6.567853, 1.5195, 22.279923], [10.017529, 1.5195, 26.82745], [15.370789, 0.0, 14.170001], [4.083722, 0.0, 18.717528], [7.533398, 0.0, 23.265055], [8.002418, 1.5195, 14.170001], [11.452094, 1.5195, 18.717528], [14.90177, 1.5195, 23.265055], [8.803559, 0.0, 18.684944], [12.253235, 0.0, 23.232471], [15.702911, 0.0, 27.779998], [16.17193, 1.5195, 18.684944], [19.621606, 1.5195, 23.232471], [8.334539, 1.5195, 27.779998], [10.362804, 0.0, 15.861804], [13.81248, 0.0, 20.409331], [17.262156, 0.0, 24.956858], [17.731175, 1.5195, 15.861804], [6.444108, 1.5195, 20.409331], [9.893784, 1.5195, 24.956858], [13.811544, 0.0, 16.99314], [17.26122, 0.0, 21.540667], [5.974153, 0.0, 26.088194], [6.443173, 1.5195, 16.99314], [9.892849, 1.5195, 21.540667], [13.342525, 1.5195, 26.088194]]}, "structure_after_relaxing_A": {"symbols": ["O", "O", "O", "O", "O", "O", "O", "O", "O", "O", "O", "O", "O", "O", "O", "O", "O", "O", "O", "O", "O", "O", "O", "O", "O", "O", "O", "O", "O", "O", "O", "O", "O", "O", "O", "O", "In", "In", "In", "Al", "Al", "Al", "Ga", "Ga", "Ga", "Al", "Al", "Al", "Ga", "Ga", "Ga", "Ga", "Ga", "Ga", "Ga", "Ga", "Ga", "Ga", "Ga", "Ga", "O", "O", "O", "O", "O", "O", "O", "O", "O", "O", "O", "O", "O", "O", "O", "O", "O", "O", "O", "O", "O", "O", "O", "O", "O", "O", "O", "O", "O", "O", "O", "O", "O", "O", "O", "O", "Al", "Al", "Al", "Al", "Al", "Al", "Al", "Al", "Al", "Al", "Al", "Al", "Ga", "Ga", "Ga", "Ga", "Ga", "Ga", "Ga", "Ga", "Ga", "Ga", "Ga", "Ga"], "cell": [[14.736743, 0.0, 0.0], [0.0, 3.039, 0.0], [5.974621, 0.0, 27.79629]], "positions": [[3.12213, 0.0, 1.094269], [6.564422, 0.0, 5.774137], [10.029257, 0.0, 10.493283], [10.752435, 1.5195, 0.986105], [14.230505, 1.5195, 5.679403], [2.928754, 1.5195, 10.445727], [13.045365, 0.0, 1.008735], [1.767245, 0.0, 5.690357], [5.231567, 0.0, 10.389299], [5.775067, 1.5195, 1.214662], [9.195741, 1.5195, 5.92791], [12.677282, 1.5195, 10.663978], [8.378953, 0.0, 1.258337], [11.764239, 0.0, 5.97417], [15.208451, 0.0, 10.660749], [0.802207, 1.5195, 1.251319], [4.259489, 1.5195, 5.953744], [7.722986, 1.5195, 10.676144], [10.144463, 0.0, 3.411283], [13.58333, 0.0, 8.103976], [16.807879, 0.0, 12.904706], [2.53435, 1.5195, 3.515956], [5.987121, 1.5195, 8.225424], [9.457526, 1.5195, 12.940183], [5.015319, 0.0, 3.804566], [8.45654, 0.0, 8.513667], [11.995157, 0.0, 13.170887], [12.608654, 1.5195, 3.669829], [16.047123, 1.5195, 8.387444], [4.64393, 1.5195, 13.082953], [14.963042, 0.0, 3.698083], [3.673533, 0.0, 8.405115], [7.078616, 0.0, 13.110791], [7.348583, 1.5195, 3.667106], [10.789385, 1.5195, 8.394695], [14.414416, 1.5195, 13.152449], [5.019549, 0.0, 0.020211], [8.473936, 0.0, 4.718623], [11.943087, 0.0, 9.452936], [18.384071, 1.5195, 27.830277], [1.142372, 1.5195, 4.696944], [4.595038, 1.5195, 9.438669], [13.24136, 0.0, 4.704888], [16.694132, 0.0, 9.408832], [5.339667, 0.0, 14.0888], [5.658163, 1.5195, 4.737432], [9.101482, 1.5195, 9.445708], [12.686464, 1.5195, 14.079682], [14.695103, 0.0, 1.844747], [3.411878, 0.0, 6.536389], [6.863634, 0.0, 11.237362], [7.479244, 1.5195, 1.811792], [10.889857, 1.5195, 6.542362], [14.379471, 1.5195, 11.289354], [3.393653, 0.0, 2.950379], [6.836525, 0.0, 7.63358], [10.321661, 0.0, 12.351649], [10.989575, 1.5195, 2.830551], [14.438227, 1.5195, 7.524613], [2.967364, 1.5195, 12.323826], [13.674964, 0.0, 15.082394], [17.137475, 0.0, 19.670075], [5.838347, 0.0, 24.215866], [6.352556, 1.5195, 15.105707], [9.769104, 1.5195, 19.670075], [13.234372, 1.5195, 24.176444], [8.692794, 0.0, 15.063502], [12.133698, 0.0, 19.647889], [15.571534, 0.0, 24.213801], [16.036293, 1.5195, 15.064475], [4.765326, 1.5195, 19.647889], [8.189763, 1.5195, 24.178868], [3.837656, 0.0, 15.317167], [7.345781, 0.0, 19.8639], [10.80286, 0.0, 24.442723], [11.267456, 1.5195, 15.306538], [14.714153, 1.5195, 19.8639], [18.152843, 1.5195, 24.40704], [5.53618, 0.0, 17.525489], [8.991176, 0.0, 22.086098], [12.681051, 0.0, 26.559832], [12.912644, 1.5195, 17.532334], [16.359547, 1.5195, 22.086098], [19.784807, 1.5195, 26.63363], [15.480816, 0.0, 17.741306], [18.940002, 0.0, 22.30211], [7.555568, 0.0, 26.918694], [8.115272, 1.5195, 17.75331], [11.571631, 1.5195, 22.30211], [15.142271, 1.5195, 26.884418], [10.483184, 0.0, 17.724033], [13.936225, 0.0, 22.279923], [17.436917, 0.0, 26.84303], [17.845458, 1.5195, 17.734478], [6.567853, 1.5195, 22.279923], [9.829837, 1.5195, 26.785321], [15.360659, 0.0, 14.134135], [4.083722, 0.0, 18.717528], [7.516277, 0.0, 23.249485], [8.021202, 1.5195, 14.11754], [11.452094, 1.5195, 18.717528], [14.901809, 1.5195, 23.237781], [8.802664, 0.0, 18.672441], [12.253235, 0.0, 23.232471], [15.784599, 0.0, 27.825327], [16.162862, 1.5195, 18.674563], [19.621606, 1.5195, 23.232471], [8.195422, 1.5195, 27.862819], [10.363116, 0.0, 15.839522], [13.81248, 0.0, 20.409331], [17.261854, 0.0, 24.975836], [17.690762, 1.5195, 15.864751], [6.444108, 1.5195, 20.409331], [9.858286, 1.5195, 24.924118], [13.800529, 0.0, 16.955285], [17.26122, 0.0, 21.540667], [5.934175, 0.0, 26.088165], [6.442155, 1.5195, 16.974628], [9.892849, 1.5195, 21.540667], [13.539863, 1.5195, 26.011062]]}}, "run_times": ["r²SCAN relaxation of a strained layer in the DFT code (20 atoms): 26 s on 16 vCPUs (AMD EPYC).", "r²SCAN bands and permittivity of a strained layer in the DFT code (20 atoms): 62 s on 16 vCPUs (AMD EPYC).", "r²SCAN, HSE06, dielectric-dependent hybrid and spin–orbit levels of a strained layer in the DFT code (20 atoms): 37 s on 16 vCPUs (AMD EPYC).", "r²SCAN relaxation of a strained layer in the DFT code (20 atoms): 27 s on 16 vCPUs (AMD EPYC).", "r²SCAN bands and permittivity of a strained layer in the DFT code (20 atoms): 119 s on 16 vCPUs (AMD EPYC).", "r²SCAN, HSE06, dielectric-dependent hybrid and spin–orbit levels of a strained layer in the DFT code (20 atoms): 31 s on 16 vCPUs (AMD EPYC).", "r²SCAN relaxation of the superlattice (120 atoms): 72 s on 16 vCPUs (AMD EPYC)."]}